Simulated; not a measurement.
{"formula": "Sr2MgPt3Zn4", "space_group": "P-4m2", "property": "Bader charges", "method": {"name": "r²SCAN, with Bader's analysis of the density", "program": "our DFT code", "known_error": "In our tests on over 100 crystals, our DFT code's and VASP's mean charges of an element differed by 0.01 e in the median, and by about 0.3 e at most, in perchlorates, where our DFT code's match a calculation with all the electrons."}, "notes": ["Sites are numbered by element in the order of the structure's list, and are given only where an element's atoms differ by 0.05 e or more.", "A Bader charge is not an oxidation state: in a salt it's usually smaller, and in an alloy it also counts how the atoms share the space.", "Our own script averages the atoms' charges, and gives any maximum of the density on a bond between two like atoms of a non-metal or metalloid to those atoms.", "Electrons between the atoms, as in an electride, count as an atom's unless the density has a maximum there.", "The values leave out spin–orbit coupling."], "structure": {"cell": {"a": 4.208, "c": 11.319}, "sites": [["Sr", "2g", 0, 0.5, 0.2636], ["Mg", "1a", 0, 0, 0], ["Pt", "1b", 0.5, 0.5, 0], ["Pt", "2g", 0, 0.5, 0.6318], ["Zn", "1c", 0.5, 0.5, 0.5], ["Zn", "1d", 0, 0, 0.5], ["Zn", "2g", 0, 0.5, 0.8569]], "relaxed_in": "r²SCAN", "starting_structure": "a calculated one from the Alexandria database"}, "values": {"mean_charges_e": {"Sr": 1.4, "Mg": 1.48, "Pt": -1.45, "Zn": 0.02}, "charges_of_unlike_sites_e": {"Pt1": -1.67, "Pt2": -1.35, "Zn1": 0.36, "Zn2": 0.37, "Zn3": -0.33}, "mean_basin_volumes_Å3": {"Sr": 18.3, "Mg": 7.2, "Pt": 29.0, "Zn": 17.4}}, "ground_state": {"method": "r²SCAN", "program": "our DFT code", "energy_above_hull_meV_per_atom": 49, "magnetic_order": "none"}, "run_times": {"this_property": ["Our DFT code, r²SCAN single point with Bader charges (10 atoms, 432 k-points): 41 s on 4 vCPUs (AMD EPYC)."]}}